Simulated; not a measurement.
{"formula": "AgGaP2Se6", "space_group": "P-31c", "property": "point defect", "of": {"defect": "Se vacancy"}, "method": {"name": "DD-RSH-CAM supercell at one k-point, with the atoms held where r²SCAN+rVV10 left them after a search in PBEsol, and corrected for its size", "program": "VASP 6.6.1, with our DFT code for the band gap and the permittivities, and pydefect 0.10.1 for the correction", "known_error": "Seven anion vacancies' levels were 0.2 eV from measured ones on average."}, "notes": ["Charges from +2 to −2 were calculated, in a supercell of 60 atoms whose images lie 11.0 Å apart. There, at one mean-value k-point, away from Γ, VASP relaxed 14 defect structures with PBEsol, and then, with r²SCAN+rVV10, the best at each charge that the defect held. A relaxation stops, often at its first step in the second functional, once it is predicted to gain under 4 meV more in the first or 8 meV in the second, and that gain is counted. One that runs out of steps may have up to 50 meV left. The size correction (after Kumagai and Oba) uses a static permittivity of 6.4 to 18.6 by axis.", "The remaining notes are on the crystal's structure and ground state.", "A real form can lie above another if it is made at high pressure or temperature. DFT can also misrank two forms, as r²SCAN puts rutile above anatase, and hcp Co above bcc.", "r²SCAN+rVV10 puts Cu's and Ag's filled d levels too high, so such a compound's gap is typically 0.6 to 1.1 eV too narrow, and can close."], "caution": "The crystal's structure or ground state is in some doubt; see the notes after the results.", "structure": {"cell": {"a": 6.372, "c": 13.404}, "sites": [["Ag", "2c", "1/3", "2/3", 0.25], ["Ga", "2a", 0, 0, 0.25], ["P", "4f", "1/3", "2/3", 0.6665], ["Se", "12i", 0.0171, 0.32, 0.6222]], "relaxed_in": "r²SCAN+rVV10", "starting_structure": "a measured one from the Crystallography Open Database"}, "values": {"host_band_gap_eV": 1.65, "stable_charges": [0], "transition_levels": []}, "ground_state": {"method": "r²SCAN+rVV10", "program": "our DFT code", "energy_above_hull_meV_per_atom": 6, "magnetic_order": "none"}, "notes_on_the_results": {"notes": ["VASP then ran DD-RSH-CAM on three of the defect's structures and on the perfect cell, with the atoms held. Those are the states that were stable in r²SCAN or might become so, and the hybrid hasn't tested any other charge. The valence-band top is the perfect cell's highest level, moved by r²SCAN's step from its k-point to the true top, and the gap of 1.6 eV is DD-RSH-CAM's by our DFT code. DD-RSH-CAM's share of exact exchange falls from 100% at short range to 12% at long range, which is the inverse of the crystal's electronic permittivity, and is half way between at 0.4 Å.", "The defect is neutral at every Fermi level, with no level found in the gap. No positive state was found to be stable in the gap. No negative state was found to be stable in the gap (though the crossing (0/−1) lies only 0.42 eV inside the conduction band).", "Counting from the valence-band top, the study from r²SCAN+rVV10's energies, in HSE06's gap of 1.4 eV, has no level in the gap.", "At a charge of 0, its nearest P (at first 2.20 Å away) moves about 0.3 Å inwards, and its nearest Ga (at first 2.62 Å away) moves about 0.45 Å outwards.", "The remaining notes are on the crystal's structure and ground state.", "The crystal lies 6 meV per atom above another structure of this formula, a measured one (COD 1509346) in space group Pbca."]}, "run_times": {"this_property": ["Our DFT code, r²SCAN DFPT permittivity and Born charges with their ground state (20 atoms, 75 k-points, 147-point k-mesh for the density and further k-points of its own for the field's response): 2.0 min on 16 vCPUs (AMD EPYC).", "Our DFT code, RPA@r²SCAN dielectric matrix at one q-point with its ground state (20 atoms, 4 k-points, 1,966 empty bands, 150 eV screening cutoff): 2.5 min on 16 vCPUs (AMD EPYC).", "Our DFT code, DD-RSH-CAM single point (20 atoms, 48 k-points): 3.6 min on 16 vCPUs (AMD EPYC).", "Our DFT code, DD-RSH-CAM's screened stand-in single point with band energies (20 atoms, 48 k-points, bands at 2 k-points): 3.0 min on 32 vCPUs (AMD EPYC).", "Our DFT code, r²SCAN single point, 2 runs (20 atoms): 14 s (32 k-points) and 25 s (108 k-points) on 4 vCPUs (AMD EPYC).", "Our DFT code, r²SCAN single point with band energies, 3 runs (20 atoms, 75 k-points): from 13 s (bands at 33 k-points) to 18 s (bands at 54 k-points) on 16 vCPUs (AMD EPYC), summing to 44 s.", "Our DFT code, HSE06 single point with band energies (20 atoms, 48 k-points, bands at 2 k-points): 2.4 min on 32 vCPUs (AMD EPYC).", "Our DFT code, r²SCAN single point with band energies (20 atoms, 48 k-points, bands at 4 k-points): 22 s on 4 vCPUs (AMD EPYC).", "Our DFT code, r²SCAN DFPT Γ-point phonons, permittivity and Born charges with their ground state (20 atoms, 75 k-points, 147-point k-mesh for the density and further k-points of its own for the field's response): 2.8 min on 16 vCPUs (AMD EPYC).", "pydefect, finite-size charge corrections, 15 runs: 2 to 3 s each on 4 vCPUs, summing to 41 s.", "Its runs, timed or not, include those on the perfect crystal, and the semilocal search for the defect's structures."]}}